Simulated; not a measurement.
{"formula": "Sc5Mg4Co2", "space_group": "Pbam", "property": "electric field gradients and quadrupole couplings", "method": {"name": "r²SCAN", "program": "dft", "known_error": "In our tests on 74 crystals, none a known magnet or with a U, 83 quadrupole couplings lay typically 10% from the measured ones, but small ones can be far off, and in four salts with nearly degenerate d orbitals Fe's Mössbauer splittings were mostly 1.6 to 3 times too large."}, "notes": ["The gradients are for atoms at rest. Vzz is the tensor's principal value of largest size. A coupling is the size of eQVzz/h, for the isotope's tabulated quadrupole moment Q (Stone, IAEA, INDC(NDS)-0833, 2021). A site's number counts its element's sites in the structure's order.", "The gradients are those of the magnetic state, whose order, uneven filling of the orbitals or slight distortion can give a site a gradient or an asymmetry that the structure's symmetry forbids. Where it makes a site's atoms differ, the largest is given. An NQR line leaves out the hyperfine field of that order, which would split it.", "The remaining notes are on the crystal's structure and ground state.", "r²SCAN puts the magnetic metals Cr, Fe and Co too low in energy beside many of their compounds, so one that has been made can seem unstable, most of all where that element is among its competing phases.", "r²SCAN can give a metal moments that are too large, or that the real one lacks, and can choose the wrong order."], "caution": "Some of these results are doubtful; see the notes after them.", "values": {"sites": {"Sc1": {"Vzz_1e21_V_per_m2": 0.94, "asymmetry": 0.07, "Vzz_axis": "at 48° to its shortest bond (to Mg)", "isotope": "45Sc", "quadrupole_coupling_size_MHz": 5.01, "highest_NQR_line_MHz": 1.07}, "Sc2": {"Vzz_1e21_V_per_m2": 1.98, "asymmetry": 0.06, "Vzz_axis": "at 87° to its shortest bond (to Co)", "isotope": "45Sc", "quadrupole_coupling_size_MHz": 10.5, "highest_NQR_line_MHz": 2.25}, "Sc3": {"Vzz_1e21_V_per_m2": 3.83, "asymmetry": 0.13, "Vzz_axis": "at 73° to its shortest bond (to Co)", "isotope": "45Sc", "quadrupole_coupling_size_MHz": 20.4, "highest_NQR_line_MHz": 4.36}, "Mg1": {"Vzz_1e21_V_per_m2": 0.91, "asymmetry": 1.0, "isotope": "25Mg", "quadrupole_coupling_size_MHz": 4.37, "highest_NQR_line_MHz": 1.16}, "Mg2": {"Vzz_1e21_V_per_m2": -1.08, "asymmetry": 0.09, "isotope": "25Mg", "quadrupole_coupling_size_MHz": 5.19, "highest_NQR_line_MHz": 1.55}, "Co": {"Vzz_1e21_V_per_m2": 3.27, "asymmetry": 0.64, "isotope": "59Co", "quadrupole_coupling_size_MHz": 33.2, "highest_NQR_line_MHz": 6.82}}}, "structure": {"cell": {"a": 7.676, "b": 17.889, "c": 3.287}, "sites": [["Sc", "2a", 0, 0, 0], ["Sc", "4g", 0.1485, 0.4007, 0], ["Sc", "4g", 0.2034, 0.719, 0], ["Mg", "4h", 0.0292, 0.848, 0.5], ["Mg", "4h", 0.1794, 0.5615, 0.5], ["Co", "4h", 0.0744, 0.297, 0.5]], "relaxed_in": "r²SCAN", "starting_structure": "a calculated one from the Alexandria database"}, "ground_state": {"method": "r²SCAN", "program": "dft", "energy_above_hull_meV_per_atom": 83, "magnetic_order": "antiferromagnetic"}, "notes_on_the_results": {"notes": ["At Mg1, Mg2 and Co, a coarser mesh of k-points may change the gradient by up to a quarter, or by 0.04 × 10²¹ V/m² where it is small.", "Where the asymmetry is near 1, Vzz's sign and axis say little."]}, "run_times": {"this_property": ["r²SCAN single point with electric field gradients, 2 runs (22 atoms, spin-polarised): 4.7 min (200 k-points) and 10 min (420 k-points) on 16 vCPUs (Intel Xeon)."]}}